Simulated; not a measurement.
{"formula": "Li4Ni5Co3O16", "space_group": "Cm", "property": "orbital make-up of the electronic states", "method": {"name": "r²SCAN+U (U = 2.4 eV on Ni and 2.3 eV on Co), with Löwdin's projections of the states", "program": "our DFT code", "known_error": "In our tests on eleven compounds of Cr to Ni, VASP's U, which acts on other orbitals than our DFT code's, gave the d states 1 to 9 points more of the valence edge, in one made the lowest empty state another band's, and moved the d states' centre up by up to 0.4 eV and the anion's p down by up to 0.6 in the five where those were compared, while another choice of orbitals often changes a share by 10 to 60% of itself."}, "notes": ["Our DFT code projects the states on free atoms' orbitals, made orthogonal by Löwdin's method, and our own script averages over energy, so counts and shares are approximate.", "A shell's centre is the mean energy of the middle 80% of its filled states, over all its element's atoms, and its marks are the means around their 10% and 90% points. Its count includes its share of the bonds, so a formally empty shell has one too.", "What a shell has below the lowest energy that is counted, as in the 2s bands of N, O and F, is left out, so its count can be short.", "Energies are from the valence-band top, and states are counted down to −12 eV. A shell may have gaps between its marks, so its centre is a mean and needn't be a level. Weight in a distant band can pull a mark far out, and the centre too.", "The U lowers the filled states of the shell that it acts on and raises the empty ones, so these figures depend on its size.", "The shares of the highest filled and the lowest empty state are means over any states that are degenerate with them. Those within 0.3 eV can differ, since a flatter band nearby can outweigh that state.", "The rest of the states lies in shells that aren't named, such as most elements' outer s, or in no orbital, as between the atoms. Most metals' empty p shells aren't projected on, so their neighbours' counts and shares take in part of that weight.", "The remaining notes are on the crystal's structure and ground state.", "In our tests on oxides, the gap in r²SCAN with a U missed measured ones by 0.5 eV on average, and was about as often too wide as too narrow.", "r²SCAN+U can choose the wrong magnetic order, or give one to a crystal that really has none."], "caution": "The crystal's structure or ground state is in some doubt; see the notes after the results.", "structure": {"cell": {"a": 9.681, "b": 5.592, "c": 9.359, "beta": 90.15}, "sites": [["Li", "2a", 0, 0, 0], ["Li", "2a", 0.0014, 0, 0.4997], ["Li", "2a", 0.3343, 0, 0.8953], ["Li", "2a", 0.668, 0, 0.3951], ["Ni", "2a", 0.334, 0, 0.4913], ["Ni", "2a", 0.6672, 0, 0.9922], ["Ni", "2a", 0.8312, 0, 0.7172], ["Ni", "4b", 0.4155, 0.2469, 0.2171], ["Co", "2a", 0.168, 0, 0.2159], ["Co", "4b", 0.0837, 0.2526, 0.7163], ["O", "2a", 0.1592, 0, 0.6115], ["O", "2a", 0.3357, 0, 0.1135], ["O", "2a", 0.4831, 0, 0.3335], ["O", "2a", 0.5167, 0, 0.8285], ["O", "2a", 0.6689, 0, 0.6117], ["O", "2a", 0.8417, 0, 0.1072], ["O", "2a", 0.9973, 0, 0.3128], ["O", "2a", 0.9974, 0, 0.8142], ["O", "4b", 0.0803, 0.2367, 0.1094], ["O", "4b", 0.2405, 0.275, 0.8314], ["O", "4b", 0.2574, 0.224, 0.3299], ["O", "4b", 0.4225, 0.2623, 0.609]], "relaxed_in": "r²SCAN+U (U = 2.4 eV on Ni and 2.3 eV on Co)", "starting_structure": "a calculated one from the Materials Project"}, "values": {"filled_shells": {"Ni 3d": {"electrons_per_atom": 8.0, "centre_eV": -3.58, "lower_mark_eV": -6.0, "upper_mark_eV": -1.3}, "Co 3d": {"electrons_per_atom": 6.9, "centre_eV": -3.77, "lower_mark_eV": -6.3, "upper_mark_eV": -1.4}, "O 2p": {"electrons_per_atom": 5.0, "centre_eV": -3.39, "lower_mark_eV": -6.2, "upper_mark_eV": -1.0}}, "shares_within_0.3_eV_of_the_valence_band_top_percent": {"O 2p": 72, "Ni 3d": 20, "Co 3d": 5, "the rest": 2}, "shares_within_0.3_eV_of_the_conduction_band_bottom_percent": {"Co 3d": 40, "O 2p": 32, "Ni 3d": 24, "the rest": 4}, "shares_of_the_highest_filled_state_percent": {"O 2p": 72, "Ni 3d": 22, "Co 3d": 4, "the rest": 2}, "shares_of_the_lowest_empty_state_percent": {"Ni 3d": 52, "O 2p": 38, "Co 3d": 1, "the rest": 9}, "other_spins_edge_below_the_valence_band_top_eV": 0.63, "other_spins_edge_above_the_conduction_band_bottom_eV": 0.26, "top_and_bottom_have_opposite_spins": false}, "ground_state": {"method": "r²SCAN+U", "program": "our DFT code", "energy_above_hull_meV_per_atom": 67, "magnetic_order": "ferrimagnetic", "kind_of_order_is_decided_in_this_method": false}, "notes_on_the_results": {"notes": ["The remaining notes are on the crystal's structure and ground state.", "The magnetic order is undecided, since the lowest states are too close to rank with confidence.", "The electrons with a U may settle in several states, and this is the lowest that a search found in this cell."]}, "run_times": {"this_property": ["Our DFT code, r²SCAN+U single point with density of states (28 atoms, 108 k-points, 864-point k-mesh for the density of states, spin-polarised): 9.0 min on 16 vCPUs (Intel Xeon)."]}}